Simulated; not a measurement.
{"formula": "Mg4PdPt2Ag", "space_group": "R-3m", "property": "surface energy and work function", "of": {"face": "(1 0 -1 1)", "termination": "half a plane of Ag, with Mg at 0.49 Å beneath it as cut"}, "method": {"name": "r²SCAN on a slab", "program": "dft", "known_error": "In our r²SCAN tests, work functions were 0.2 eV too low on average and up to 0.7 (37 faces of 16 crystals), and five elements' mean surface energies within 21% of measurement; compounds' are untested."}, "notes": ["The surface stress is rough: in our test on one face of a metal, it went from 0.8 to 1.9 N/m with the mesh and the thickness.", "The cut leaves half of one plane on each side, and a face that ends in a whole plane can have very different values.", "The cut breaks 17.9 Mg–Pt (2.73 to 2.78 Å), 14.9 Mg–Mg (3.12 to 3.24 Å), 11.9 Mg–Ag (2.77 to 2.80 Å), 8.9 Pt–Ag (3.17 Å), 6.0 Mg–Pd (2.74 Å) and 6.0 Pd–Pt (3.19 Å) bonds per nm², for the two new faces together.", "The slab is bare and stoichiometric. A learned potential (PET-OMat) chose its cut and starting positions, from which r²SCAN relaxed it. A reconstruction may have been missed, and no other thickness was tried.", "The values leave out spin–orbit coupling."], "structure": {"cell": {"a": 4.497, "c": 22.033}, "sites": [["Mg", "6c", 0, 0, 0.1227], ["Mg", "6c", 0, 0, 0.3727], ["Pd", "3a", 0, 0, 0], ["Pt", "6c", 0, 0, 0.2492], ["Ag", "3b", 0, 0, 0.5]], "relaxed_in": "r²SCAN", "starting_structure": "a calculated one from the Alexandria database", "slab": {"atoms": 48, "thickness_A": 11.5, "surface_cell": {"a": 7.79, "b": 8.99, "gamma": 73.2}}}, "values": {"surface_energy_J_per_m2": 1.35, "work_function_eV": 3.77, "tensile_surface_stress_averaged_over_directions_N_per_m": 1.3, "outer_atoms_move_out_from_slab_middle_A": {"Ag": -0.13}}, "ground_state": {"method": "r²SCAN", "program": "dft", "energy_above_hull_meV_per_atom": 7, "magnetic_order": "none"}, "notes_on_the_results": {"notes": ["Another cut of this face gives 1.37 J/m², as the mean of its two sides."]}, "run_times": {"this_property": ["The learned potential PET-OMat, first guess at the structure, which DFT may not use (8 atoms): 10 s on 4 vCPUs (AMD EPYC).", "The learned potential PET-OMat, screening and relaxations of candidate slabs, 3 runs (at most 112 atoms): from 51 s (1 face) to 2.1 min (15 faces) on 16 vCPUs, summing to 3.9 min.", "r²SCAN relaxation in a fixed cell, 6 runs (cell with vacuum): from 16 s (16 atoms, 81 k-points, 3 steps) to 3.2 min (48 atoms, 25 k-points, 4 steps) on 16 vCPUs, summing to 8.0 min.", "r²SCAN single point, 10 runs: from 32 s (32 atoms, 91 k-points, cell with vacuum) to 4.5 min (48 atoms, 49 k-points, cell with vacuum) on 16 vCPUs, summing to 15 min.", "r²SCAN single point, 2 runs (8 atoms): 69 s (1,521 k-points) and 2.2 min (1,547 k-points) on 4 vCPUs (Intel Xeon).", "Together these used 7.5 vCPU-hours.", "These runs were for 6 cuts of its faces together."]}}